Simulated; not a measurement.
{"formula": "CrUSe4", "space_group": "P2/m", "property": "electric field gradients and quadrupole couplings", "method": {"name": "r²SCAN+rVV10", "program": "dft", "known_error": "In our tests on 74 crystals, none a known magnet or with a U, 83 quadrupole couplings lay typically 10% from the measured ones, but small ones can be far off, and in four salts with nearly degenerate d orbitals Fe's Mössbauer splittings were mostly 1.6 to 3 times too large."}, "notes": ["The gradients are for atoms at rest. Vzz is the tensor's principal value of largest size. A coupling is the size of eQVzz/h, for the isotope's tabulated quadrupole moment Q (Stone, IAEA, INDC(NDS)-0833, 2021). A site's number counts its element's sites in the structure's order.", "Spin–orbit coupling is left out, which can move the gradients at and beside U. In our tests it moved some heavy elements' by next to nothing, and Bi's in Bi₂Se₃ by over half.", "The gradients are those of the magnetic state, whose order, uneven filling of the orbitals or slight distortion can give a site a gradient or an asymmetry that the structure's symmetry forbids. Where it makes a site's atoms differ, the largest is given. An NQR line leaves out the hyperfine field of that order, which would split it.", "The remaining notes are on the crystal's structure and ground state.", "A partly filled 5f shell has several states in r²SCAN, and a calculation can end in one that is up to 0.1 eV per atom above the lowest, with another gap and another ranking of the magnetic orders.", "The ground state's moments on uranium are the spins alone, without the orbital moments that spin–orbit coupling brings. The real moments on uranium, and their order, may be quite different, or they may vanish.", "r²SCAN puts the filled 5f levels of uranium too high and the empty ones too low, so the real gap may be much wider than r²SCAN's.", "With spin–orbit coupling a gap in r²SCAN+rVV10 is usually too narrow, so it needn't be nearer the real one than the gap without.", "r²SCAN+rVV10 can choose the wrong magnetic order, or give one to a crystal that really has none."], "caution": "The crystal's structure or ground state is in some doubt; see the notes after the results.", "values": {"sites": {"Cr": {"Vzz_1e21_V_per_m2": -1.68, "asymmetry": 0.71, "Vzz_axis": "at 30° to its shortest bond (to Se)", "isotope": "53Cr", "quadrupole_coupling_size_MHz": 6.09, "highest_NQR_line_MHz": 3.29}, "U": {"Vzz_1e21_V_per_m2": null}, "Se1": {"Vzz_1e21_V_per_m2": 10.6, "asymmetry": 0.37}, "Se2": {"Vzz_1e21_V_per_m2": -11.0, "asymmetry": 0.54}}}, "structure": {"cell": {"a": 6.404, "b": 3.907, "c": 6.531, "beta": 107.46}, "sites": [["Cr", "1a", 0, 0, 0], ["U", "1e", 0.5, 0.5, 0], ["Se", "2m", 0.2379, 0, 0.7494], ["Se", "2n", 0.2138, 0.5, 0.2328]], "relaxed_in": "r²SCAN+rVV10", "starting_structure": "a calculated one from the Alexandria database"}, "ground_state": {"method": "r²SCAN+rVV10", "program": "dft", "energy_above_hull_meV_per_atom": 56, "magnetic_order": "antiferromagnetic"}, "notes_on_the_results": {"notes": ["In 10²¹ V/m², Vzz comes out as +11.6 (asymmetry 0.24) at U. That isn't given as a value, since the f shell may be partly filled, and this calculation can't be relied on for which of its orbitals are filled.", "By Löwdin's projections, Cr's d orbitals hold 4.73 electrons, and dxy + dx²−y² − (dxz + dyz)/2 − dz² is −0.05, with z along the axis of Vzz. These counts move charge from anions to cations, so they compare only between sites with like neighbours, and to about 0.03 electron. A positive imbalance makes Vzz more positive, but uneven p orbitals, which aren't counted, often outweigh it.", "The remaining notes are on the crystal's structure and ground state.", "Another structure of this formula, one from Alexandria in space group P2/m too but with its atoms arranged differently, lies 5 meV per atom below the crystal."]}, "run_times": {"this_property": ["r²SCAN+rVV10 single point with electric field gradients (12 atoms, 120 k-points, spin-polarised): 58 s on 16 vCPUs (Intel Xeon).", "r²SCAN+rVV10 single point (12 atoms, 120 k-points, spin-polarised): 49 s on 16 vCPUs (Intel Xeon).", "Together these used 29 vCPU-minutes."]}}